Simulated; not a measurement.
{"formula": "Na4Zn2GeSi", "space_group": "Amm2", "property": "electric field gradients and quadrupole couplings", "method": {"name": "r²SCAN", "program": "dft", "known_error": "In our tests on 74 crystals, 83 quadrupole couplings of various elements lay typically 10% from the measured ones, and within 25% four times in five, though small ones can be far off."}, "notes": ["The gradients are for atoms at rest. Vzz is the tensor's principal value of largest size. A coupling is the size of eQVzz/h, for the isotope's tabulated quadrupole moment Q (Stone, IAEA, INDC(NDS)-0833, 2021). A site's number counts its element's sites in the structure's order."], "caution": "Some of these results are doubtful; see the notes after them.", "structure": {"cell": {"a": 5.423, "b": 9.13, "c": 7.352}, "sites": [["Na", "4d", 0, 0.1739, 0], ["Na", "4e", 0.5, 0.1739, 0.2834], ["Zn", "4c", 0.2507, 0, 0.6443], ["Ge", "2a", 0, 0, 0.3752], ["Si", "2b", 0.5, 0, 0.9059]], "relaxed_in": "r²SCAN", "starting_structure": "a calculated one from the Open Quantum Materials Database"}, "values": {"sites": {"Na1": {"Vzz_1e21_V_per_m2": -0.53, "asymmetry": 0.77, "Vzz_axis": "towards a neighbouring Ge", "isotope": "23Na", "quadrupole_coupling_size_MHz": 1.33, "highest_NQR_line_MHz": 0.726}, "Na2": {"Vzz_1e21_V_per_m2": -0.55, "asymmetry": 0.68, "Vzz_axis": "towards a neighbouring Si", "isotope": "23Na", "quadrupole_coupling_size_MHz": 1.38, "highest_NQR_line_MHz": 0.742}, "Zn": {"Vzz_1e21_V_per_m2": -13.8, "asymmetry": 0.03, "isotope": "67Zn", "quadrupole_coupling_size_MHz": 40.7, "highest_NQR_line_MHz": 12.2}, "Ge": {"Vzz_1e21_V_per_m2": -1.23, "asymmetry": 0.1, "isotope": "73Ge", "quadrupole_coupling_size_MHz": 5.82, "highest_NQR_line_MHz": 0.97}, "Si": {"Vzz_1e21_V_per_m2": 0.54, "asymmetry": 0.2}}}, "ground_state": {"method": "r²SCAN", "program": "dft", "energy_above_hull_meV_per_atom": 0, "magnetic_order": "none"}, "notes_on_the_results": {"notes": ["At Zn, Ge and Si, a coarser mesh of k-points may change the gradient by up to a quarter, or by 0.04 × 10²¹ V/m² where it is small.", "The remaining notes are on the crystal's structure and ground state.", "The ground state's bands, in r²SCAN, touch or overlap only slightly, and that functional can close a real gap."]}, "run_times": {"this_property": ["r²SCAN single point with electric field gradients, 2 runs (8 atoms): 23 s (1,134 k-points) and 25 s (2,112 k-points) on 16 vCPUs (Intel Xeon)."]}}